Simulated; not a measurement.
{"formula": "Na4HF3", "space_group": "Pm-3m", "property": "electric field gradients and quadrupole couplings", "method": {"name": "r²SCAN", "program": "dft", "known_error": "In our tests on 74 crystals, 83 quadrupole couplings of various elements lay typically 10% from the measured ones, and within 25% four times in five, though small ones can be far off."}, "notes": ["The gradients are for atoms at rest. Vzz is the tensor's principal value of largest size. A coupling is the size of eQVzz/h, for the isotope's tabulated quadrupole moment Q (Stone, IAEA, INDC(NDS)-0833, 2021). A site's number counts its element's sites in the structure's order.", "Our tests had no ²H.", "The remaining notes are on the crystal's structure and ground state.", "The gap in r²SCAN is typically 20 to 30% too narrow, by our tests."], "values": {"sites": {"Na1": {"Vzz_1e21_V_per_m2": 0.0}, "Na2": {"Vzz_1e21_V_per_m2": 0.151, "asymmetry": 0.0, "Vzz_axis": "along ⟨100⟩ (towards a neighbouring H)", "isotope": "23Na", "quadrupole_coupling_size_MHz": 0.38, "highest_NQR_line_MHz": 0.19}, "H": {"Vzz_1e21_V_per_m2": 0.0}, "F": {"Vzz_1e21_V_per_m2": 0.032, "asymmetry": 0.0}}}, "structure": {"cell": {"a": 4.631}, "sites": [["Na", "1a", 0, 0, 0], ["Na", "3c", 0, 0.5, 0.5], ["H", "1b", 0.5, 0.5, 0.5], ["F", "3d", 0.5, 0, 0]], "relaxed_in": "r²SCAN", "starting_structure": "a calculated one from the Alexandria database"}, "ground_state": {"method": "r²SCAN", "program": "dft", "energy_above_hull_meV_per_atom": 5, "magnetic_order": "none"}, "run_times": {"this_property": ["r²SCAN single point with electric field gradients (8 atoms, 500 k-points): 4 s on 4 vCPUs (Intel Xeon)."]}}